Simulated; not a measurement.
{"material": "amorphous In₃₂Zn₂₉Sn₂₈Zr₁₁ oxide", "family": "amorphous oxide semiconductors", "design": {"base": "In", "second": "Sn", "second_percent": 28, "third": "Zn", "third_percent": 29, "fourth": "Zr", "fourth_percent": 11}, "nominal_atomic_percent": {"In": 12.55, "O": 60.78, "Sn": 10.98, "Zn": 11.37, "Zr": 4.31}, "method": "One cell of this glass, which learned potentials quenched from the melt and DFT then relaxed. One cell's values scatter about the glass's. Springs kept the hot anions from pairing. So fast a quench leaves more disorder than a real glass has, and the composition may really crystallise or unmix. VASP then calculated the cells in r²SCAN+rVV10 at one k-point, without spin. A cell counts as relaxed if no force is over 0.15 eV/Å. A learned potential proposes how the ions follow a strain or a field, and directions in which it slides are pinned. That can leave one cell's modulus a fifth too high. The moduli are Voigt's averages, an upper bound. Neighbours are counted within 1.32 times the cation's usual distance to its three nearest anions, and their means are over the cations. The mean bond length averages each kind of bond's median. The formation energy is from the elements' crystals and molecules, whose runs had their own cutoff and k-meshes, with no correction. The electrons' responses are plain r²SCAN's. The spectrum is of independent electrons on a finer mesh, with the empty bands raised by HSE06's shift. Tauc's line is fitted where α is 30,000 to 200,000 per cm, and no gap is given where it ends well below the cells' lowest transitions. The index is at 633 nm, from ε∞ in a finite field, with that spectrum's dispersion.", "check_against_measurements": {"summary": "Against measurements on dense films and bulk glasses of oxides and oxynitrides, this method's mean error, and its root-mean-square error in a change, were: density 1% low and 5% (45 cases); Young's modulus 18% low and 21% (29 cases); index 1% high and 3% (34 cases); dielectric constant κ 3% low and 37% (76 cases); Tauc gap 13% low and 23% (31 cases, and 1 with no value). Over amorphous materials of all sorts, they were 1% high and 2% for 50 bond lengths, and 1% high and 13% for 53 coordination numbers. No formation energy or thermal conductivity was compared.", "properties": {"density": {"bar": "met", "least_change_taken_as_resolved": "12%"}, "Young's modulus": {"bar": "missed, with an error in a change of 21% (23% among films), against a bar of 11% and 64% for predicting no change", "least_change_taken_as_resolved": "26%"}, "refractive index": {"bar": "missed, with an error in a change of 4.1% among films, against a bar of 3.5% and 19% for predicting no change", "least_change_taken_as_resolved": "7%"}, "dielectric constant κ": {"bar": "missed, with an error in a change of 37% (45% among films), against a bar of 15% and 90% for predicting no change", "least_change_taken_as_resolved": "57%"}, "mean bond length": {"bar": "missed, with an error in a change of 2.7% among films, against a bar of 2% and 22% for predicting no change", "least_change_taken_as_resolved": "4%"}, "mean coordination number": {"bar": "missed, with an error in a change of 13% (15% among films), against a bar of 10% and 69% for predicting no change", "least_change_taken_as_resolved": "17%"}}}, "atoms_in_the_cell": {"In": 14, "O": 63, "Sn": 11, "Zn": 12, "Zr": 4}, "density_g_per_cm3": 6.499, "youngs_modulus_gpa": 118.53, "mean_coordination": 5.537, "mean_bond_length_angstrom": 2.105, "formation_energy_ev_per_atom": -1.941, "bulk_modulus_gpa": 124.208, "shear_modulus_gpa": 44.196, "failures": [], "structure_from_the_learned_potential": {"cubic_cell_side_angstrom": 10.918, "positions_angstrom": {"In": [[3.44, 0.534, 4.292], [9.177, 6.904, 6.45], [0.088, 0.745, 9.746], [9.695, 3.127, 6.865], [8.566, 8.247, 3.354], [8.742, 4.64, 9.4], [4.403, 1.442, 0.71], [0.744, 0.626, 6.705], [3.799, 7.391, 3.738], [6.61, 2.171, 6.267], [8.828, 0.166, 1.641], [5.492, 9.971, 8.26], [5.22, 3.89, 9.444], [5.61, 9.008, 0.587]], "O": [[9.795, 0.824, 7.97], [0.189, 7.111, 7.069], [6.864, 5.366, 2.178], [3.064, 3.492, 6.394], [1.802, 7.601, 4.42], [3.873, 6.257, 5.518], [1.293, 10.278, 8.601], [7.047, 9.424, 2.186], [4.928, 9.119, 4.284], [2.403, 1.905, 1.129], [8.678, 3.469, 3.031], [6.817, 4.668, 10.461], [9.601, 4.892, 0.329], [8.053, 2.912, 8.405], [7.627, 9.62, 5.029], [7.024, 0.406, 7.643], [6.127, 3.839, 4.819], [0.114, 2.644, 10.612], [7.408, 6.916, 4.786], [3.92, 0.248, 8.827], [8.778, 4.817, 5.849], [3.04, 2.732, 3.74], [10.468, 10.263, 5.663], [9.151, 10.768, 10.503], [4.161, 5.899, 10.455], [10.418, 8.442, 9.723], [0.922, 7.163, 1.83], [5.754, 8.16, 7.372], [8.433, 6.524, 8.514], [6.831, 10.077, 9.962], [2.258, 5.517, 8.211], [5.397, 0.803, 5.258], [1.863, 4.768, 0.279], [8.503, 1.634, 5.758], [0.574, 4.167, 2.606], [8.982, 7.928, 0.762], [5.924, 1.876, 10.253], [4.821, 3.403, 1.549], [4.402, 7.544, 1.672], [8.629, 8.88, 7.622], [1.072, 10.387, 0.347], [10.453, 1.468, 2.304], [3.327, 3.086, 9.48], [10.559, 4.311, 8.331], [2.729, 0.633, 6.224], [5.167, 5.541, 7.998], [4.351, 8.586, 9.595], [1.356, 2.067, 8.276], [2.985, 5.572, 2.629], [2.669, 8.038, 7.473], [5.265, 2.865, 7.578], [9.289, 6.091, 2.994], [4.968, 0.891, 2.738], [10.153, 9.53, 2.426], [10.172, 7.72, 4.616], [6.711, 7.459, 10.446], [3.974, 10.338, 0.611], [7.839, 0.896, 3.248], [0.111, 2.3, 5.444], [8.303, 2.235, 0.547], [0.921, 5.156, 5.155], [1.861, 10.457, 3.488], [1.966, 7.973, 10.525]], "Sn": [[2.765, 9.853, 9.984], [0.346, 6.17, 3.53], [1.931, 6.512, 6.281], [8.688, 10.58, 6.56], [2.518, 3.698, 1.989], [7.783, 4.991, 4.056], [6.319, 10.631, 3.755], [0.041, 8.593, 0.724], [3.741, 6.86, 8.673], [10.037, 3.258, 1.399], [2.706, 6.559, 0.851]], "Zn": [[5.065, 2.887, 3.464], [4.642, 4.614, 6.2], [0.537, 9.263, 4.269], [9.472, 1.91, 4.046], [6.141, 8.19, 5.543], [0.71, 8.459, 8.228], [5.769, 6.073, 0.698], [8.474, 6.134, 1.205], [6.56, 6.77, 8.474], [1.693, 3.362, 5.062], [6.9, 3.494, 1.216], [1.276, 0.573, 2.016]], "Zr": [[8.405, 8.563, 9.704], [3.379, 1.965, 7.667], [7.69, 1.234, 9.604], [1.392, 3.907, 9.36]]}}, "structure_relaxed_by_dft": {"cubic_cell_side_angstrom": 10.902, "positions_angstrom": {"In": [[3.457, 0.453, 4.299], [9.17, 6.915, 6.461], [0.089, 0.754, 9.747], [9.685, 3.156, 6.83], [8.526, 8.224, 3.358], [8.751, 4.613, 9.395], [4.388, 1.449, 0.695], [0.73, 0.61, 6.717], [3.756, 7.413, 3.706], [6.601, 2.176, 6.269], [8.837, 0.17, 1.653], [5.479, 9.948, 8.245], [5.202, 3.888, 9.427], [5.599, 9.0, 0.587]], "O": [[9.762, 0.791, 7.979], [0.193, 7.097, 7.088], [6.856, 5.325, 2.155], [3.092, 3.506, 6.383], [1.764, 7.58, 4.395], [3.875, 6.299, 5.498], [1.298, 10.276, 8.598], [7.022, 9.396, 2.196], [4.859, 9.149, 4.291], [2.392, 1.91, 1.104], [8.703, 3.457, 3.068], [6.819, 4.67, 10.413], [9.606, 4.902, 0.333], [8.056, 2.9, 8.377], [7.575, 9.586, 5.046], [7.001, 0.396, 7.629], [6.11, 3.83, 4.808], [0.105, 2.662, 10.588], [7.312, 6.899, 4.713], [3.914, 0.26, 8.839], [8.741, 4.845, 5.847], [3.032, 2.697, 3.723], [10.428, 10.274, 5.626], [9.132, 10.76, 10.497], [4.17, 5.909, 10.387], [10.398, 8.443, 9.721], [0.919, 7.129, 1.818], [5.674, 8.083, 7.399], [8.464, 6.524, 8.537], [6.814, 10.068, 9.944], [2.296, 5.537, 8.193], [5.393, 0.806, 5.256], [1.876, 4.766, 0.267], [8.493, 1.638, 5.764], [0.586, 4.168, 2.6], [8.961, 7.932, 0.768], [5.937, 1.888, 10.266], [4.795, 3.418, 1.54], [4.389, 7.548, 1.655], [8.579, 8.847, 7.597], [1.063, 10.386, 0.365], [10.454, 1.464, 2.307], [3.316, 3.07, 9.469], [10.55, 4.329, 8.299], [2.712, 0.621, 6.212], [5.196, 5.493, 7.937], [4.329, 8.589, 9.592], [1.348, 2.088, 8.248], [3.004, 5.572, 2.608], [2.668, 8.058, 7.435], [5.267, 2.799, 7.614], [9.267, 6.083, 2.979], [4.978, 0.897, 2.723], [10.14, 9.5, 2.448], [10.113, 7.697, 4.641], [6.709, 7.452, 10.432], [3.957, 10.324, 0.638], [7.85, 0.882, 3.265], [0.124, 2.291, 5.447], [8.3, 2.238, 0.557], [0.917, 5.133, 5.155], [1.875, 10.4, 3.472], [1.943, 7.99, 10.529]], "Sn": [[2.755, 9.852, 9.991], [0.332, 6.151, 3.526], [1.919, 6.508, 6.27], [8.659, 10.561, 6.547], [2.526, 3.696, 1.986], [7.765, 4.983, 4.037], [6.317, 10.617, 3.751], [0.045, 8.582, 0.737], [3.822, 6.884, 8.57], [10.023, 3.26, 1.41], [2.715, 6.547, 0.814]], "Zn": [[5.047, 2.861, 3.463], [4.655, 4.63, 6.123], [0.501, 9.252, 4.247], [9.494, 1.888, 4.063], [6.066, 8.145, 5.548], [0.753, 8.419, 8.267], [5.75, 6.054, 0.696], [8.446, 6.136, 1.184], [6.596, 6.682, 8.465], [1.711, 3.338, 5.057], [6.875, 3.478, 1.177], [1.299, 0.585, 2.032]], "Zr": [[8.387, 8.546, 9.695], [3.379, 1.954, 7.647], [7.686, 1.219, 9.586], [1.398, 3.929, 9.326]]}}, "run_times": ["melt and quench on the learned potential PET-MAD-S 1.6 (with VASP's single points, to correct its pressure), 6 runs (97 to 104 atoms): 1,569 to 3,098 s each on 16 vCPUs (Intel Xeon).", "r²SCAN+rVV10 relaxation in VASP, 6 runs (97 to 104 atoms): 648 to 1,482 s each on 16 vCPUs (AMD EPYC, Intel Xeon).", "r²SCAN response to a field in VASP, 4 runs (97 atoms): 1,209 to 1,691 s each on 16 vCPUs (AMD EPYC, Intel Xeon).", "r²SCAN+rVV10 force constants in VASP, 4 runs (97 atoms): 1,680 to 2,163 s each on 16 vCPUs (AMD EPYC, Intel Xeon).", "r²SCAN+rVV10 elastic constants in VASP, 6 runs (97 to 104 atoms): 1,319 to 4,100 s each on 16 vCPUs (AMD EPYC, Intel Xeon).", "HSE06 levels in VASP, 4 runs (97 atoms): 214 to 319 s each on 16 vCPUs (AMD EPYC, Intel Xeon).", "r²SCAN optical spectrum in VASP, 4 runs (97 atoms): 979 to 2,109 s each on 16 vCPUs (AMD EPYC, Intel Xeon)."]}